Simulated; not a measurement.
{"formula": "TiCl2", "space_group": "P-3m1", "property": "relaxed structure and ground state", "method": {"name": "optB88-vdW", "program": "VASP 6.6.1", "in_general": "The crystal is relaxed with density functional theory in VASP, a plane-wave PAW code, using optB88-vdW, a nonlocal van der Waals functional, with spin. DFT starts from a learned potential's guess (PET-MAD or PET-OMat) where that lies near the starting structure, and from the starting structure too where the guess goes far. A few collinear magnetic orders are tried wherever a moment survives, and the relaxation keeps the starting symmetry unless such an order lowers it. All this is at 0 K, for perfectly ordered crystals, without zero-point energy, spin–orbit coupling or a Hubbard U. VASP gives the energies, forces and stresses, and our own optimiser moves the atoms and the cell, with the stress corrected for the finite cutoff.", "caveats": ["The ground state's runs didn't search the filling of the open d or f shell, so a state of lower energy, perhaps with a gap, may have been missed."]}, "caution": "Some of these results are doubtful; see the notes after them.", "values": {"volume_Å3_per_atom": 20.52, "density_g_per_cm3": 3.2, "formation_energy_eV_per_atom": -1.702, "band_gap_eV": 0.0, "magnetic_order": "antiferromagnetic", "net_spin_moment_μB_per_formula_unit": 0.0, "largest_atomic_spin_moment_μB": 1.09}, "structure": {"cell": {"a": 3.42, "c": 6.076}, "sites": [["Ti", "1a", 0, 0, 0], ["Cl", "2d", "1/3", "2/3", 0.2513]], "relaxed_in": "optB88-vdW", "starting_structure": "a calculated one from the Materials Project", "before_relaxation": {"space_group": "P-3m1", "cell": {"a": 3.527, "c": 6.824}, "sites": [["Ti", "1a", 0, 0, 0], ["Cl", "2d", "1/3", "2/3", 0.2195]]}}, "measured": ["Measured at an unlisted temperature: a = 3.561 Å and c = 5.875 Å (Wyckoff, Crystal Structures, volume 1, 1963; COD 9009121). The relaxed volume is 4.6% smaller. Only the cell is compared, since that entry's coordinates are uncertain."], "notes_on_the_results": {"notes": ["Relaxed TiCl₂: space group P-3m1, 3 atoms in the primitive cell, 20.52 Å³ per atom, 3.20 g/cm³", "Neighbours: Ti has 6 Cl at 2.50 Å [TiCl₆ octahedron, angles 86 to 94°]. Cl has 3 Ti at 2.50 Å. The shortest Ti–Ti distance is 3.42 Å.", "The strongest bonds, judged by their lengths, form layers, and the shortest contact between those is Cl–Cl at 3.61 Å.", "DFT ends in this structure both from the starting structure and from a learned potential's guess.", "Formation energy: −1.702 eV per atom, from hcp Ti (space group P6_3/mmc) and Cl₂ molecules.", "Magnetism: antiferromagnetic, with no net moment. Spins are opposed in 2/3 of the Ti–Ti pairs at 3.42 Å. The moments within atomic spheres, whose radii are about 0.4 of each atom's shortest bond and so grow with it, are Ti ±1.09 μB.", "This is the lowest state found from 16 collinear starts. On one structure close to the final one, rougher runs with fewer k-points give the states these energies in meV per Ti, by the share of Ti–Ti pairs that are opposed: 2/3 at 3.42 Å and all at 6.08 Å, −47; 2/3 at 3.42 Å and none at 6.08 Å, −47; this order (2/3 at 3.42 Å and half at 6.08 Å), −41; none at 3.42 Å and all at 6.08 Å (0.8 μB on Ti), −1.8; parallel (0.7 μB on Ti), 0. With each relaxed and with the full k-points, this state lies 30 meV per Ti below parallel spins. The order that is lowest in the list ends 0.2 meV per Ti above this one.", "By our own fit to the orders' energies, the Ti–Ti pairs at 3.42 Å favour opposed spins, yet this order has 1/3 of them parallel. So a non-collinear order, which this search leaves out, may be lower.", "This order strains the crystal by up to 1.0%, which is averaged out in the structure above.", "Band gap (optB88-vdW): none, so it is a metal. The density of states at the Fermi level, averaged over about 0.1 eV, is 0.95 per eV per atom."], "on_the_method": {"caveats": ["By our own fit to the orders' energies, the Ti–Ti pairs at 3.42 Å favour opposed spins, yet this order has 1/3 of them parallel. So a non-collinear order, which this search leaves out, may be lower."]}}, "run_times": {"this_calculation": ["VASP, optB88-vdW single point, 26 runs (light settings): from 13 s (3 atoms, 243 k-points) to 3.5 min (12 atoms, 128 k-points, spin-polarised) on 16 vCPUs, summing to 27 min.", "The learned potential PET-OMat, finite-difference Hessian to precondition DFT's relaxation, 17 runs: from 6 s to 12 s (both of those: 3 atoms) on 4 vCPUs, summing to 2.4 min.", "VASP, optB88-vdW relaxation, 17 runs (spin-polarised): from 49 s (3 atoms, 196 k-points, 3 steps) to 40 min (12 atoms, 576 k-points, 3 steps) on 16 vCPUs, summing to 2.1 h.", "VASP, optB88-vdW single point with band energies (12 atoms, 576 k-points, bands at 146 k-points, spin-polarised): 23 min on 16 vCPUs (AMD EPYC).", "Together these used 47 vCPU-hours."]}}